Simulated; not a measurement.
{"formula": "MgTi2O4", "space_group": "P2_1", "property": "band gap", "method": {"name": "HSE06, without phonons or spin–orbit coupling", "program": "dft", "known_error": "In our tests on seven magnetic oxides of Ti or V, HSE06's gap was 0.9 to 2.2 eV wider than the measured one."}, "notes": ["Whether the gap is direct is judged in the zone of the magnetic cell, which is twice as large as the crystal's primitive cell and folds its bands.", "HSE06 can hold up moments and open a false gap in a compound that is really a metal, as many with one d electron or a mixed valence are.", "The remaining notes are on the crystal's structure and ground state.", "r²SCAN+U can choose the wrong magnetic order, or give one to a crystal that really has none.", "A U can give moments to a compound with one d electron that really has none, as it does the metal SrVO₃, and VO₂, whose ions really pair.", "With a U, an order of the d orbitals can distort a crystal far more than it really does."], "structure": {"cell": {"a": 3.002, "b": 9.738, "c": 5.249, "beta": 90.15}, "sites": [["Mg", "2a", 0.0078, 0, 0.1989], ["Ti", "2a", 0.0049, 0.782, 0.8102], ["Ti", "2a", 0.4918, 0.2209, 0.6878], ["O", "2a", 0.0048, 0.1417, 0.9055], ["O", "2a", 0.0138, 0.8488, 0.4681], ["O", "2a", 0.4927, 0.3769, 0.9737], ["O", "2a", 0.4943, 0.6379, 0.656]], "relaxed_in": "r²SCAN+U (U = 1.4 eV on Ti)", "starting_structure": "a calculated one from the Materials Project"}, "values": {"band_gap_eV": 2.12, "gap_type": "indirect", "least_direct_gap_eV": 2.24, "sizes_of_the_largest_moments_within_atomic_spheres_μB": {"Ti": 0.66}}, "ground_state": {"method": "r²SCAN+U", "program": "dft", "energy_above_hull_meV_per_atom": 59, "band_gap_eV": 1.26, "magnetic_order": "antiferromagnetic"}, "notes_on_the_results": {"notes": ["The remaining notes are on the crystal's structure and ground state.", "The crystal's relaxation began in space group Pmmn with 28 atoms in the primitive cell, and didn't keep that symmetry.", "The crystal lies 59 meV per atom above another structure of this formula, one from the Materials Project in space group P4_1."]}, "run_times": {"this_property": ["HSE06 single point with band energies (28 atoms, 24 k-points, bands at 5 k-points, spin-polarised): 2.3 min on 16 vCPUs (Intel Xeon)."]}}